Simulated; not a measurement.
{"formula": "C12H16Cl2N2O", "space_group": "P-1", "property": "orbital make-up of the electronic states", "method": {"name": "r²SCAN+rVV10, with Löwdin's projections of the states", "program": "our DFT code", "known_error": "In our tests on 61 crystals, our DFT code and VASP agreed within 0.05 eV on a centre and 1 point on a share nine times in ten, but another choice of orbitals often changes a share by 10 to 60% of itself, and typically moves a centre by 0.1 eV, or by 0.3 for an early metal's d and 0.7 for a metal's p."}, "notes": ["Our DFT code projects the states on free atoms' orbitals, made orthogonal by Löwdin's method, and our own script averages over energy, so counts and shares are approximate.", "A shell's centre is the mean energy of the middle 80% of its filled states, over all its element's atoms, and its marks are the means around their 10% and 90% points. Its count includes its share of the bonds, so a formally empty shell has one too.", "What a shell has below the lowest energy that is counted, as in the 2s bands of N, O and F, is left out, so its count can be short.", "Energies are from the valence-band top, and states are counted down to −12 eV. A shell may have gaps between its marks, so its centre is a mean and needn't be a level. Weight in a distant band can pull a mark far out, and the centre too.", "The shares of the highest filled and the lowest empty state are means over any states that are degenerate with them. Those within 0.3 eV can differ, since a flatter band nearby can outweigh that state.", "The rest of the states lies in shells that aren't named, such as most elements' outer s, or in no orbital, as between the atoms.", "The remaining notes are on the crystal's structure and ground state.", "In a crystal of molecules, the gap in r²SCAN+rVV10 was typically 35 to 45% narrower than by G₀W₀ in our tests."], "structure": {"cell": {"a": 7.243, "b": 7.846, "c": 12.697, "alpha": 78.85, "beta": 73.88, "gamma": 68.7}, "sites": [["C", "2i", 0.0713, 0.2639, 0.4967], ["C", "2i", 0.1017, 0.2526, 0.6799], ["C", "2i", 0.1044, 0.7834, 0.462], ["C", "2i", 0.1449, 0.8262, 0.1652], ["C", "2i", 0.1682, 0.9968, 0.1261], ["C", "2i", 0.1742, 0.8127, 0.35], ["C", "2i", 0.1786, 0.2811, 0.5677], ["C", "2i", 0.1881, 0.4993, 0.1356], ["C", "2i", 0.1991, 0.688, 0.0967], ["C", "2i", 0.2492, 0.0296, 0.0153], ["C", "2i", 0.2791, 0.7322, 0.9863], ["C", "2i", 0.3743, 0.3206, 0.5271], ["H", "2i", 0.0304, 0.5005, 0.1603], ["H", "2i", 0.1281, 0.2839, 0.4083], ["H", "2i", 0.1198, 0.1014, 0.1818], ["H", "2i", 0.1763, 0.2631, 0.7405], ["H", "2i", 0.1853, 0.7956, 0.5186], ["H", "2i", 0.2285, 0.6394, 0.7356], ["H", "2i", 0.2603, 0.4389, 0.2053], ["H", "2i", 0.2668, 0.4123, 0.0686], ["H", "2i", 0.2815, 0.815, 0.695], ["H", "2i", 0.2742, 0.1575, 0.975], ["H", "2i", 0.3097, 0.8498, 0.3109], ["H", "2i", 0.3281, 0.6346, 0.9255], ["H", "2i", 0.3721, 0.9175, 0.8649], ["H", "2i", 0.3835, 0.3969, 0.4455], ["H", "2i", 0.3952, 0.395, 0.5848], ["H", "2i", 0.4988, 0.1895, 0.5202], ["O", "2i", 0.1768, 0.7622, 0.6978], ["N", "2i", 0.0706, 0.7921, 0.2819], ["N", "2i", 0.302, 0.8966, 0.9499], ["Cl", "2i", 0.362, 0.3822, 0.8301], ["Cl", "2i", 0.4831, 0.0895, 0.2871]], "relaxed_in": "r²SCAN+rVV10", "starting_structure": "a measured one from the Crystallography Open Database"}, "values": {"filled_shells": {"C 2p": {"electrons_per_atom": 2.7, "centre_eV": -4.97, "lower_mark_eV": -9.2, "upper_mark_eV": -1.6}, "H 1s": {"electrons_per_atom": 0.6, "centre_eV": -5.48, "lower_mark_eV": -9.6, "upper_mark_eV": -3.1}, "O 2p": {"electrons_per_atom": 5.0, "centre_eV": -3.03, "lower_mark_eV": -6.5, "upper_mark_eV": -0.7}, "N 2p": {"electrons_per_atom": 2.9, "centre_eV": -6.39, "lower_mark_eV": -9.9, "upper_mark_eV": -2.5}, "Cl 3p": {"electrons_per_atom": 5.7, "centre_eV": -0.37, "lower_mark_eV": -1.1, "upper_mark_eV": -0.1}}, "shares_within_0.3_eV_of_the_valence_band_top_percent": {"Cl 3p": 90, "C 2p": 6, "O 2p": 2, "H 1s": 1, "the rest": 2}, "shares_within_0.3_eV_of_the_conduction_band_bottom_percent": {"C 2p": 75, "N 2p": 20, "H 1s": 1, "Cl 3p": 1, "the rest": 4}, "shares_of_the_highest_filled_state_percent": {"Cl 3p": 85, "C 2p": 12, "O 2p": 1, "H 1s": 1, "the rest": 1}, "shares_of_the_lowest_empty_state_percent": {"C 2p": 74, "N 2p": 20, "H 1s": 1, "Cl 3p": 1, "the rest": 4}}, "ground_state": {"method": "r²SCAN+rVV10", "program": "our DFT code", "energy_above_hull_meV_per_atom": 188, "magnetic_order": "none"}, "run_times": {"this_property": ["Our DFT code, r²SCAN+rVV10 single point with density of states (66 atoms, 48 k-points, 360-point k-mesh for the density of states): 4.7 min on 16 vCPUs (Intel Xeon)."]}}